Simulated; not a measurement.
{"formula": "Ti4Ru5Al", "space_group": "P4/mmm", "property": "optical response and colour of a metal", "method": {"name": "r²SCAN", "program": "dft", "known_error": "In our tests on 21 metals, its reflectance near 633 nm missed the measured one by 4 percentage points in the median, but by 19 to 28 in copper, TiN and AuAl₂, and in an earlier test by 38 in VN."}, "notes": ["The spectrum is that of independent particles, without local fields or spin–orbit coupling. The free electrons' damping isn't calculated, but taken as 0.1 eV. The transitions between bands are smeared by 0.1 eV, and their lifetimes, which would smooth peaks and dips, are left out.", "A reflectance is a flat surface's at normal incidence, and the colour is that of its mirror reflection in daylight. They and ε are means over polarisations. The film is free-standing and has that mean ε, and the sunlight is AM1.5G. The sphere is far smaller than the wavelength, and a value for a range is a mean over photon energy.", "The lowest plasmon is taken as the first energy at which ε₁ rises through zero with an ε₂ under 2, or under 5 if that zero is sharp. The strongest peak of energy loss can lie far higher. Over 8 eV ε₁ often grazes zero, so the plasmon can be many eV wide, and another zero could have counted. Its energy hasn't been tested against measurement."], "structure": {"cell": {"a": 3.056, "c": 15.209}, "sites": [["Ti", "2g", 0, 0, 0.102], ["Ti", "2g", 0, 0, 0.306], ["Ru", "1c", 0.5, 0.5, 0], ["Ru", "2h", 0.5, 0.5, 0.2006], ["Ru", "2h", 0.5, 0.5, 0.4011], ["Al", "1b", 0, 0, 0.5]], "relaxed_in": "r²SCAN", "starting_structure": "a calculated one from the Open Quantum Materials Database"}, "values": {"unscreened_plasma_energy_of_free_electrons_eV": 4.21, "least_unscreened_plasma_energy_over_polarisations_eV": 3.05, "polarisation_of_plasmon_and_onset": "across c", "lowest_plasmon_eV": 14.89, "interband_onset_eV": null, "reflectance_percent": {"450 nm": 61, "550 nm": 58, "633 nm": 56, "650 nm": 56}, "permittivity_at_633_nm": {"ε1": 24, "ε2": 31}, "interband_ε2": {"0.5 eV": 23, "0.75 eV": 14, "1 eV": 6.6, "1.25 eV": 10, "1.5 eV": 22, "2 eV": 31, "3 eV": 28, "5 eV": 13}, "colour_CIELAB": {"L*": 81, "a*": -1, "b*": -3, "C*": 3}, "sunlight_absorbed_by_an_opaque_piece_percent": 45, "daylight_through_a_10_nm_film_percent": 11, "width_of_hyperbolic_range_eV": 0.0, "absorption_of_a_small_sphere_in_water_um2_per_um3": {"400 to 700 nm": 6.5, "700 to 1350 nm": 2.6}, "mean_interband_ε2_from_800_to_2500_nm": 13}, "ground_state": {"method": "r²SCAN", "program": "dft", "energy_above_hull_meV_per_atom": 11, "magnetic_order": "none"}, "notes_on_the_results": {"notes": ["The free electrons' plasma energy is 4.21 eV (4.7 across c and 3.1 along c). The plasmon is given for light polarised across c, where the crystal conducts best. That polarisation's ε₁ first rises through zero at 0.90 eV, but with an ε₂ of 7.2 that is too damped to count as a plasmon. The lowest zero that is sharp, or has little loss, is the plasmon at 14.89 eV.", "Up to 8 eV, the mean ε₂ of the transitions between bands has a local peak of 38 at 2.5 eV. For light polarised across c, the ε₂ of the transitions between bands is already over 1 at 0.3 eV, the lowest energy that is looked at, so no onset is given. A clear window, in which it stays under 1 just above the plasmon, is looked for only where the plasmon lies under 5 eV.", "Between 0.5 and 5 eV, a small sphere of it in water absorbs with its most prominent peak at 0.88 eV, where its cross-section for each volume is 9.4 μm² per μm³ and ε is −2.1 + 7.6i for the polarisation that absorbs most. By 5 eV that cross-section has risen further, to 35. The sphere's plasmon needs ε₁ near −3.5 and a small ε₂.", "From 3.06 eV to 3.50 eV, ε₁ is negative for one polarisation and positive for another, and that is the widest of several such stretches. But to count as hyperbolic it has to be larger in size than ε₂ in both, and no such range is 0.05 eV wide. Within that stretch it comes nearest at 3.28 eV, where ε is 1.6 + 25i across c and −1.8 + 27i along c."]}, "run_times": {"this_property": ["r²SCAN single point with independent-particle optics (10 atoms, 392 k-points, 90 empty bands, k·p interpolation between the k-points): 29 min on 4 vCPUs (AMD EPYC)."]}}